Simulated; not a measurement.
{"formula": "AuAlS2", "space_group": "P6_3/mmc", "property": "Seebeck coefficient against doping and temperature", "of": {"carriers": "electrons"}, "method": {"name": "Boltzmann equation at a constant relaxation time, on HSE06's bands with spin–orbit coupling, as our own script fitted them to its levels and r²SCAN's", "program": "The DFT code and BoltzTraP2 26.3.1", "known_error": "In our only tests with gaps over 1 eV in r²SCAN, on three oxides and TiCoSb, whose gaps reach 2.2 eV, it fell short of all 14 measured coefficients, typically by a third. Our checks add no k-points between the lines that a note describes, so a value can occasionally be off by several times what they show, above all where many bands cross near an edge, as in a supercell."}, "notes": ["Each mass is that of one parabolic band with as many electrons and the same conductivity or Seebeck coefficient.", "The values without an axis are for grains of all orientations side by side.", "While one sign of carrier conducts, the coefficient depends on how the relaxation time changes with energy, and not on its length. The second set of values has scattering in proportion to the density of states, which in doped crystals missed measurements by more, nearly always falling short, and sometimes had the wrong sign.", "The highest power factor is sought among the dopings of 10¹⁷ to 10²¹ per cm³ that give the coefficient the carriers' own sign, and leave the Fermi level within 0.5 eV of the gap.", "Doping only moves the Fermi level in the static crystal's bands, which is crude at 10²¹ per cm³. Phonon drag and polarons are left out, and whether the crystal can be so doped or so heated isn't calculated.", "The remaining notes are on the crystal's structure and ground state.", "The gap in r²SCAN is typically 20 to 30% too narrow, by our tests."], "caution": "Some of these results are doubtful; see the notes after them.", "structure": {"cell": {"a": 3.541, "c": 14.285}, "sites": [["Au", "2c", "1/3", "2/3", 0.25], ["Al", "2a", 0, 0, 0], ["S", "4f", "1/3", "2/3", 0.089]], "relaxed_in": "r²SCAN", "starting_structure": "a calculated one, made by putting other elements into a structure from the Materials Project or the Crystallography Open Database and relaxing it with the learned potential PET-OMat"}, "values": {"net_doping_per_cm3": [1e+18, 1e+19, 1e+20, 1e+21], "seebeck_coefficient_microvolt_per_K": {"300 K": [-435, -241, -85, null], "600 K": [-525, -328, -147, null], "900 K": [-578, -381, -193, -61]}, "seebeck_coefficient_with_scattering_by_density_of_states_microvolt_per_K": {"300 K": [-390, -200, -57, null], "600 K": [-477, -282, -108, null], "900 K": [-528, -331, -146, -24]}, "seebeck_coefficient_by_axis_microvolt_per_K": {"a": {"300 K": [-435, -242, -85, null], "600 K": [-525, -328, -148, null], "900 K": [-579, -381, -193, -62]}, "c": {"300 K": [-434, -241, -85, null], "600 K": [-524, -327, -147, null], "900 K": [-577, -380, -192, -59]}}, "conductivity_over_relaxation_time_1e18_per_ohm_m_s": {"300 K": [0.092, 0.92, 8.9, null], "600 K": [0.089, 0.89, 8.7, null], "900 K": [0.087, 0.86, 8.5, 72]}, "conductivity_over_relaxation_time_by_axis_1e18_per_ohm_m_s": {"a": {"300 K": [0.087, 0.87, 8.5, null], "600 K": [0.085, 0.85, 8.3, null], "900 K": [0.083, 0.83, 8.1, 69]}, "c": {"300 K": [0.1, 1.0, 9.7, null], "600 K": [0.098, 0.97, 9.5, null], "900 K": [0.094, 0.94, 9.2, 78]}}, "fermi_level_above_the_conduction_band_bottom_eV": {"300 K": [-0.06, 0.0, 0.12, null], "600 K": [-0.19, -0.06, 0.1, null], "900 K": [-0.33, -0.15, 0.07, 0.5]}, "conductivity_mass_in_electron_masses": {"300 K": [0.31, 0.31, 0.32, null], "600 K": [0.32, 0.32, 0.32, null], "900 K": [0.33, 0.33, 0.33, 0.39]}, "seebeck_mass_in_electron_masses": {"300 K": [0.63, 0.63, 0.64, null], "600 K": [0.64, 0.64, 0.64, null], "900 K": [0.64, 0.64, 0.65, 0.69]}, "highest_power_factor_over_relaxation_time_1e10_W_per_m_K2_s": {"300 K": 6.9, "600 K": 19, "900 K": 34}, "doping_at_that_power_factor_per_cm3": {"300 K": 4e+19, "600 K": 1e+20, "900 K": 2e+20}, "seebeck_coefficient_at_that_power_factor_microvolt_per_K": {"300 K": -131, "600 K": -135, "900 K": -136}, "gap_of_these_bands_eV": 2.37}, "ground_state": {"method": "r²SCAN", "program": "dft", "energy_above_hull_meV_per_atom": 0, "magnetic_order": "none"}, "notes_on_the_results": {"notes": ["The bands are r²SCAN's, corrected by a fit to HSE06's own levels at 43 k-points. Near the edges the fit misses a point that is left out of it by about 5 meV, on average.", "The bands have a gap of 2.37 eV, against a gap of 1.89 eV in r²SCAN with spin–orbit coupling.", "The sums count the calculated bands' states within 1.2 eV of the band edges, with BoltzTraP2's limit on the Fermi function's argument (fd._FD_XMAX) set to 60. For the second set, our script finds the mean squared velocity at each energy in bins of 0.005 meV, on up to eight randomly shifted k-meshes.", "BoltzTraP2 interpolated the bands from 455 k-points that symmetry leaves distinct, and misses further points near the edges by about 1 meV. The crystal's lattice planes lie up to 14.3 Å apart, so each k-point near a band edge was put on a line of 12 across the zone, at right angles to those planes. As a check, the sums were repeated with lines of half as many, and with a Fourier series that is smoother from one line to the next, each time with other random shifts. That changes the given tables of Seebeck coefficients and conductivities by 3% or less, with a coefficient's size taken as at least 86 μV/K and at most 500.", "A null Seebeck coefficient at one doping is where the Fermi level would lie over 0.5 eV beyond the gap, which wasn't calculated."]}, "run_times": {"this_property": ["r²SCAN+SOC single point with band energies, 4 runs (8 atoms, 98 k-points): from 10 s (bands at 32 k-points) to 30 s (bands at 126 k-points) on 16 vCPUs (Intel Xeon), summing to 62 s.", "r²SCAN+SOC single point with band energies (8 atoms, 98 k-points, bands at 12 k-points): 12 s on 4 vCPUs (Intel Xeon).", "Gaussian-process model of a hybrid's correction to the bands, 3 runs: 1 to 2 s each on 4 vCPUs (AMD EPYC), summing to 4 s.", "HSE06+SOC single point with band energies, 2 runs (8 atoms, 54 k-points, light settings): 2.3 min (bands at 18 k-points) and 2.5 min (bands at 13 k-points) on 16 vCPUs (Intel Xeon).", "r²SCAN+SOC single point with band energies, 2 runs (8 atoms, 98 k-points, bands at 135 k-points): 46 to 47 s each on 16 vCPUs (Intel Xeon).", "BoltzTraP2, band interpolation and Boltzmann transport, 3 runs (8 atoms): from 20 s (8 bands, 326 irreducible k-points) to 21 s (9 bands, 455 irreducible k-points) on 4 vCPUs (AMD EPYC), summing to 62 s.", "Together these used 2.1 vCPU-hours."]}}